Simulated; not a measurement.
{"formula": "W2RhPt", "space_group": "P4/mmm", "property": "optical response and colour of a metal", "method": {"name": "r²SCAN", "program": "dft", "known_error": "In our tests on 21 metals, its reflectance near 633 nm missed the measured one by 4 percentage points in the median, but by 19 to 28 in copper, TiN and AuAl₂, and in an earlier test by 38 in VN."}, "notes": ["The spectrum is that of independent particles, without local fields or spin–orbit coupling. The free electrons' damping isn't calculated, but taken as 0.1 eV. The transitions between bands are smeared by 0.1 eV, and their lifetimes, which would smooth peaks and dips, are left out.", "A reflectance is a flat surface's at normal incidence, and the colour is that of its mirror reflection in daylight. They and ε are means over polarisations. The film is free-standing and has that mean ε, and the sunlight is AM1.5G. The sphere is far smaller than the wavelength, and a value for a range is a mean over photon energy.", "The lowest plasmon is taken as the first energy at which ε₁ rises through zero with an ε₂ under 2, or under 5 if that zero is sharp. The strongest peak of energy loss can lie far higher. Over 8 eV ε₁ often grazes zero, so the plasmon can be many eV wide, and another zero could have counted. Its energy hasn't been tested against measurement."], "values": {"unscreened_plasma_energy_of_free_electrons_eV": 6.38, "least_unscreened_plasma_energy_over_polarisations_eV": 4.86, "polarisation_of_plasmon_and_onset": "across c", "lowest_plasmon_eV": 14.12, "interband_onset_eV": null, "reflectance_percent": {"450 nm": 59, "550 nm": 61, "633 nm": 62, "650 nm": 62}, "permittivity_at_633_nm": {"ε1": 1.5, "ε2": 37}, "interband_ε2": {"0.5 eV": 28, "0.75 eV": 31, "1 eV": 32, "1.25 eV": 35, "1.5 eV": 38, "2 eV": 36, "3 eV": 25, "5 eV": 13}, "colour_CIELAB": {"L*": 82, "a*": 0, "b*": 1, "C*": 1}, "sunlight_absorbed_by_an_opaque_piece_percent": 36, "daylight_through_a_10_nm_film_percent": 12, "width_of_hyperbolic_range_eV": 0.0, "absorption_of_a_small_sphere_in_water_um2_per_um3": {"400 to 700 nm": 8.8, "700 to 1350 nm": 3.7}, "mean_interband_ε2_from_800_to_2500_nm": 33}, "structure": {"cell": {"a": 3.845, "c": 4.04}, "sites": [["W", "2e", 0, 0.5, 0.5], ["Rh", "1a", 0, 0, 0], ["Pt", "1c", 0.5, 0.5, 0]], "relaxed_in": "r²SCAN", "starting_structure": "a calculated one from the Alexandria database"}, "ground_state": {"method": "r²SCAN", "program": "dft", "energy_above_hull_meV_per_atom": 34, "magnetic_order": "none"}, "notes_on_the_results": {"notes": ["The free electrons' plasma energy is 6.38 eV (7.0 across c and 4.9 along c). The plasmon is given for light polarised across c, where the crystal conducts best. That polarisation's ε₁ first rises through zero at 1.13 eV, but with an ε₂ of 38 that is too damped to count as a plasmon. The lowest zero that is sharp, or has little loss, is the plasmon at 14.12 eV.", "Up to 8 eV, the mean ε₂ of the transitions between bands has a local peak of 38 at 1.6 eV. For light polarised across c, the ε₂ of the transitions between bands is already over 1 at 0.3 eV, the lowest energy that is looked at, so no onset is given. A clear window, in which it stays under 1 just above the plasmon, is looked for only where the plasmon lies under 5 eV.", "At 633 nm, by axis, ε is −0.10 + 42i across c and 4.7 + 26i along c. Depending on the polarisation, it reflects 65% across c and 55% along c, a contrast of 10 points.", "The absorption of a small sphere of it in water has no strong, clear peak between 0.5 and 5 eV, but rises to 41 μm² per μm³ by 5 eV. The sphere's plasmon needs ε₁ near −3.5 and a small ε₂.", "From 1.96 eV to 4.26 eV, ε₁ is negative for one polarisation and positive for another, and that is the widest of several such stretches. But to count as hyperbolic it has to be larger in size than ε₂ in both, and no such range is 0.05 eV wide. Within that stretch it comes nearest at 2.80 eV, where ε is −6.3 + 26i across c and 5.1 + 22i along c.", "The remaining notes are on the crystal's structure and ground state.", "Another structure of this formula, one from Alexandria in space group Pmm2, lies 20 meV per atom below the crystal."]}, "run_times": {"this_property": ["r²SCAN single point with independent-particle optics (4 atoms, 972 k-points, 486-point k-mesh for the optics, 71 bands, k·p interpolation between the k-points): 58 s on 4 vCPUs (Intel Xeon)."]}}